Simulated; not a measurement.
{"formula": "YbRe2O8", "space_group": "P-3m1", "property": "electric field gradients and quadrupole couplings", "method": {"name": "r²SCAN+rVV10", "program": "dft", "known_error": "In our tests on 74 crystals, 83 quadrupole couplings of various elements lay typically 10% from the measured ones, and within 25% four times in five, though small ones can be far off."}, "notes": ["The gradients are for atoms at rest. Vzz is the tensor's principal value of largest size. A coupling is the size of eQVzz/h, for the isotope's tabulated quadrupole moment Q (Stone, IAEA, INDC(NDS)-0833, 2021). A site's number counts its element's sites in the structure's order. The gradients are calculated with harder PAW data than usual, which can change the gradients at elements other than Re by about a tenth.", "Spin–orbit coupling is left out, which can move the gradients at and beside Yb and Re. In our tests it moved some heavy elements' by next to nothing, and Bi's in Bi₂Se₃ by over half.", "The remaining notes are on the crystal's structure and ground state.", "r²SCAN binds trivalent Yb too weakly, by about 0.6 eV for each Yb atom beyond its usual error, and divalent YbCl₂ by 0.4, in our tests against measurement.", "r²SCAN puts ytterbium's filled 4f states too high, so the real gap may be much wider than r²SCAN's.", "With spin–orbit coupling a gap in r²SCAN+rVV10 is usually too narrow, so it needn't be nearer the real one than the gap without."], "structure": {"cell": {"a": 6.244, "c": 4.91}, "sites": [["Yb", "1a", 0, 0, 0], ["Re", "2d", "1/3", "2/3", 0.3462], ["O", "2d", "1/3", "2/3", 0.695], ["O", "6i", 0.1795, 0.8205, 0.2403]], "relaxed_in": "r²SCAN+rVV10", "starting_structure": "a calculated one from the Open Quantum Materials Database"}, "values": {"sites": {"Yb": {"Vzz_1e21_V_per_m2": null}, "Re": {"Vzz_1e21_V_per_m2": 13.5, "asymmetry": 0.0, "Vzz_axis": "along c (towards a neighbouring O)", "isotope": "187Re", "quadrupole_coupling_size_MHz": 634, "highest_NQR_line_MHz": 190}, "O1": {"Vzz_1e21_V_per_m2": 2.48, "asymmetry": 0.0, "isotope": "17O", "quadrupole_coupling_size_MHz": 1.54, "highest_NQR_line_MHz": 0.461}, "O2": {"Vzz_1e21_V_per_m2": 3.68, "asymmetry": 0.22, "isotope": "17O", "quadrupole_coupling_size_MHz": 2.28, "highest_NQR_line_MHz": 0.676}}}, "ground_state": {"method": "r²SCAN+rVV10", "program": "dft", "energy_above_hull_meV_per_atom": 16, "magnetic_order": "none"}, "notes_on_the_results": {"notes": ["In 10²¹ V/m², Vzz comes out as +9.77 (asymmetry 0.00) at Yb. That isn't given as a value, since the f shell may be partly filled, and this calculation can't be relied on for which of its orbitals are filled.", "By Löwdin's projections, Re's d orbitals hold 4.60 electrons, and dxy + dx²−y² − (dxz + dyz)/2 − dz² is −0.01, with z along the axis of Vzz. These counts move charge from anions to cations, so they compare only between sites with like neighbours, and to about 0.03 electron. A positive imbalance makes Vzz more positive, but uneven p orbitals, which aren't counted, often outweigh it.", "The remaining notes are on the crystal's structure and ground state.", "The crystal's relaxation began in space group P-3 with 11 atoms in the primitive cell, and ended within 0.03 Å of the higher symmetry of space group P-3m1.", "Spin–orbit coupling takes the ground state's density of states at the Fermi level from 0.00 to 2.56 per eV per atom."]}, "run_times": {"this_property": ["r²SCAN+rVV10 single point with electric field gradients (11 atoms, 252 k-points, 800 eV cutoff): 2.4 min on 4 vCPUs (Intel Xeon).", "r²SCAN+rVV10 single point (11 atoms, 252 k-points): 22 s on 4 vCPUs (Intel Xeon).", "Together these used 11 vCPU-minutes."]}}